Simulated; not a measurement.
{"formula": "MgCdTeSe", "space_group": "I2_12_12_1", "property": "effective masses", "method": {"name": "r²SCAN+rVV10 without spin–orbit coupling or phonons, as the bare bands' conductivity masses, averaged over each edge's carriers at 300 K", "program": "The DFT code and BoltzTraP2 26.3.1", "known_error": "In our tests against HSE06 with spin–orbit coupling, r²SCAN's mean masses were 8% off for the electrons of 12 semiconductors and 13% off for the holes of nine, which were mostly too light."}, "notes": ["A carrier's mass is the harmonic mean over directions.", "The distance to the next band is the least at one k-point, among the states within 0.1 eV of the edge.", "Spin–orbit coupling on its heavy atoms can change the masses markedly.", "The remaining notes are on the crystal's structure and ground state.", "The gap in r²SCAN+rVV10 is typically 20 to 30% too narrow, by our tests.", "With spin–orbit coupling a gap in r²SCAN+rVV10 is usually too narrow, so it needn't be nearer the real one than the gap without."], "structure": {"cell": {"a": 6.252, "b": 6.256, "c": 12.446}, "sites": [["Mg", "4c", 0, 0.25, 0.1389], ["Cd", "4c", 0, 0.25, 0.631], ["Te", "4b", 0.25, 0.0126, 0], ["Se", "4a", 0.757, 0, 0.25]], "relaxed_in": "r²SCAN+rVV10", "starting_structure": "a calculated one from the Open Quantum Materials Database"}, "values": {"electron_mass_mₑ": 0.18, "electron_masses_by_direction_mₑ": {"along c": 0.18, "along a": 0.19, "along b": 0.19}, "electron_density_of_states_mass_mₑ": 0.18, "effective_density_of_conduction_states_at_300_K_per_cm3": 1.9e+18, "conduction_bottom_at": "Γ", "distance_to_the_next_conduction_band_eV": 1.5, "hole_mass_mₑ": 0.73, "hole_masses_by_direction_mₑ": {"along b": 0.61, "along a": 0.64, "along c": 1.1}, "hole_density_of_states_mass_mₑ": 1.8, "effective_density_of_valence_states_at_300_K_per_cm3": 6.2e+19, "valence_top_at": "Γ", "distance_to_the_next_valence_band_eV": 0.0}, "ground_state": {"method": "r²SCAN+rVV10", "program": "dft", "energy_above_hull_meV_per_atom": 83, "magnetic_order": "none"}, "run_times": {"this_property": ["r²SCAN+rVV10 single point with band energies (8 atoms, 36 k-points, bands at 48 k-points): 25 s on 4 vCPUs (AMD EPYC).", "r²SCAN+rVV10 single point with band energies, 5 runs (8 atoms, 36 k-points): from 18 s (bands at 254 k-points) to 22 s (bands at 274 k-points) on 16 vCPUs (AMD EPYC), summing to 1.7 min.", "BoltzTraP2, band interpolation and Boltzmann transport (8 atoms, 4 bands, 810 irreducible k-points): 24 s on 4 vCPUs (AMD EPYC).", "Together these used 30 vCPU-minutes."]}}